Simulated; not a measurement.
{"formula": "Sc2H4S", "space_group": "R-3m", "property": "relaxed structure and formation energy", "method": {"name": "r²SCAN", "program": "dft", "known_error": "On compounds other than oxides and halides in our tests, it missed measured formation enthalpies by 0.06 eV per atom and volumes by 1.6% on average. Its competing phases and elements may have used any of our builds. Put on one zero, their energies agreed within 0.13 meV per atom in nine of ten, but about one magnetic run in fifty ended in another state."}, "notes": ["A learned potential took the relaxation's first steps, and DFT finished it. No distortion of lower symmetry was looked for, except any that an order of spins or orbitals brings, so the crystal may be unstable against one.", "The hull is built from a list of measured and predicted phases of these elements, in the same method. Most of those were relaxed by a learned potential and then loosely by DFT, which in a few left the potential's cell as it was.", "In our tests the cohesive energies of 22 transition metals missed by 0.4 eV per atom on average, and a compound carries its elements' errors in proportion.", "The formation energy leaves out zero-point energy, which matters with so much hydrogen.", "A label such as H1 counts that element's sites, in the structure's order.", "The formation energy is relative to hcp Sc (ferromagnetic in r²SCAN, unlike the real metal; the moments lower that metal by about 40 meV per Sc atom), H₂ molecules and orthorhombic S₈.", "Our list of phases has no other structure of this formula, so none was compared."], "caution": "Some of these results are doubtful; see the notes after them.", "structure": {"cell": {"a": 3.436, "c": 19.682}, "sites": [["Sc", "6c", 0, 0, 0.2424], ["H", "6c", 0, 0, 0.1383], ["H", "6c", 0, 0, 0.4338], ["S", "3a", 0, 0, 0]], "relaxed_in": "r²SCAN", "before_relaxation": {"source": "a calculated one from the Alexandria database", "space_group": "R-3m", "cell": {"a": 3.431, "c": 19.662}, "sites": [["Sc", "6c", 0, 0, 0.2427], ["H", "6c", 0, 0, 0.138], ["H", "6c", 0, 0, 0.4345], ["S", "3a", 0, 0, 0]]}}, "values": {"formation_energy_eV_per_atom": -1.007, "energy_above_hull_meV_per_atom": 8, "cohesive_energy_eV_per_atom": 3.91, "band_gap_eV": 0.0, "states_at_fermi_level_per_eV_per_atom": 0.007, "unenhanced_sommerfeld_coefficient_mJ_per_K2_per_mol_of_atoms": 0.016, "density_g_per_cm3": 3.12, "volume_Å3_per_atom": 9.58, "magnetic_order": "none", "dimensions_of_bonding": 3, "is_polar": false, "nearest_neighbours_Å": {"Sc–H": 1.99, "Sc–S": 2.67}, "neighbours": {"Sc": "7 H (3 at 1.99, 1 at 2.05 and 3 at 2.19 Å) and 3 S at 2.67 Å", "H1": "4 Sc (1 at 2.05 and 3 at 2.19 Å)", "H2": "3 Sc at 1.99 Å", "S": "6 Sc at 2.67 Å"}, "shortest_distances_of_other_pairs_Å": {"Sc–Sc": 3.44}, "lowest_mixture_of_other_formulas": [{"formula": "ScH3", "space_group": "P6_3cm", "share_of_atoms": 0.571, "formation_energy_eV_per_atom": -0.602, "structure_is_by_analogy": true}, {"formula": "ScHS", "space_group": "P-6m2", "share_of_atoms": 0.429, "formation_energy_eV_per_atom": -1.567, "structure_is_from": "OQMD"}], "energy_above_that_mixture_meV_per_atom": 8}, "notes_on_the_results": {"notes": ["The states at the Fermi level are averaged over about 0.1 eV. The mesh of k-points doesn't resolve so few, so they and the Sommerfeld coefficient are only rough.", "Through its 7 H and 3 S, Sc shares faces with 6 Sc, edges with 6 Sc, and corners with 3 Sc.", "The relaxed crystal is itself among the listed phases, one from Alexandria.", "No moments survive from a start with parallel spins.", "It has no gap, as the valence and conduction bands overlap, by at least 0.11 eV.", "Its bands, in r²SCAN, touch or overlap only slightly, and that functional can close a real gap."]}, "run_times": {"relaxation_and_ground_state": ["The learned potential PET-MAD, first guess at the structure, which DFT may not use (7 atoms): 10 s on 4 vCPUs (Intel Xeon).", "r²SCAN single point, 4 runs (7 atoms): from 5 s (196 k-points, spin-polarised) to 7 s (500 k-points, spin-polarised, light settings) on 4 vCPUs, summing to 24 s.", "r²SCAN relaxation (7 atoms, 578 k-points, 7 steps): 8 s on 4 vCPUs (AMD EPYC).", "r²SCAN single point with band energies, 3 runs (7 atoms, 722 k-points): from 7 s (bands at 35 k-points) to 12 s (bands at 319 k-points) on 4 vCPUs (Intel Xeon), summing to 26 s.", "r²SCAN single point with band energies (7 atoms, 722 k-points, bands at 1,259 k-points): 6 s on 16 vCPUs (AMD EPYC).", "Together these used 6.1 vCPU-minutes."]}}